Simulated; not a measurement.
{"material": "RuGa on In₂AsP(001)", "family": "metallic compounds on III–V and II–VI semiconductors", "design": {"semiconductor": "In2AsP", "face": "(001)", "contact": "RuGa"}, "name": "RuGa on In₂AsP(001)", "semiconductor": "In2AsP", "semiconductor_face": "(001)", "contact": "RuGa", "contact_structure": "relaxed from COD 1523920", "contact_space_group": "Pm-3m", "spin": "none, so any magnetic order is left out", "terminating_element": null, "segregated_element": null, "method": "Periodic cells of alternating semiconductor and contact, each with two interfaces and its own orientation of the contact, which takes the strain. The learned potential PET-MAD chose each cell's endings and arrangement. Our DFT code then relaxed all but the semiconductor's middle in r²SCAN (PAW, 480 eV). A barrier joins r²SCAN's Fermi level to the bulk's HSE06 band edges through the electrostatic potential in that middle, with spin–orbit coupling in the valence edge. It and the interface energy are means of the cell's two interfaces. The interface energy is against the bulk semiconductor and the strained contact, whose strain energy is the learned potential's, at the chemical potentials given, which are in the middle of any range that is left free, and against the pure element for any added atoms. That with no reservoir has each cell at the potentials that favour it least, of those that the two crystals allow with the difference between the two mixed elements held as given. A relaxation has settled once its forces are under 0.12 eV/Å and the next step promises under 0.03 eV, or once they are under 0.35 eV/Å and two steps have gained under 0.03 eV.", "check_against_measurements": {"summary": "This method failed its comparison with measurements on such contacts. Against 47 published barriers of cleanly laid contacts on III–V crystals, nearly all pure metals and two on an antimony-covered face, it was 0.30 eV off (root mean square), and 0.19 eV too low on average. The difference between two contacts on one crystal was 0.22 eV off, which is worse than the 0.17 eV of predicting none, though the difference between two semiconductors under one metal did beat that. These compounds, the ordered alloys and interface energies are unchecked. So these values are this method's, and aren't known to be a real contact's.", "properties": {}}, "notes": ["arsenic's chemical potential is against its layers as r²SCAN relaxed them, which lie much further apart than in grey arsenic", "every interface is clean and at 0 K; the search lets the outer 3 to 4 Å of each crystal mix, which for a reactive metal can take up most or all of the contact, as that may be only 11 Å thick", "the search is short and can miss the lowest arrangement, and the barriers have no image lowering or band bending", "the k-mesh is shifted to leave out the zone's centre, so states at a band's very edge aren't sampled; a negative barrier means that the Fermi level lies in the band, and its size is rough", "VASP supplied the band edges' small steps from the k-mesh to the true extrema, and the spin–orbit shift", "the two mixed elements' chemical potentials differ as the energies of formation of InAs and InP do, or as nearly as the contact allows", "In₂AsP is an ordered crystal, which stands for the alloy with equal parts"], "caution": "Some of these results are doubtful; see the notes after them.", "electron_barrier_eV": 0.03, "hole_barrier_eV": 0.72, "hse06_band_gap_eV": 0.75, "interface_energy_J_per_m2": 0.57, "interface_energy_with_no_reservoir_J_per_m2": 0.87, "values_are": "means over the cells", "cells_without_a_result": 0, "barrier_standard_error_eV": 0.1, "barrier_standard_error_is": "from the difference between a cell's two interfaces", "chemical_potentials_against_the_elements_eV": {"In": -0.37, "As": -0.39, "P": -0.37, "Ru": -0.32, "Ga": -0.32}, "cells": [{"contact_face": "(100)", "contact_strains_percent": [0.2, 0.2], "area_angstrom2": 36.1, "formula": "As10Ga22In18P11Ru20", "electron_barrier_eV": -0.02, "hole_barrier_eV": 0.77, "interface_energy_J_per_m2": 0.5, "rough_electron_barriers_at_the_semiconductors_upper_and_lower_faces_from_the_field_in_its_middle_eV": [-0.23, 0.19], "k_mesh": [4, 4, 1], "largest_force_eV_per_angstrom": 0.119, "relaxation_settled": true, "thickest_mixed_layer_angstrom": 0.3, "contact_atoms": 42, "contact_atoms_over_3.6_angstrom_from_the_semiconductors": 31, "structure_from_the_learned_potential": {"lattice_angstrom": [[4.247, 4.248, 0.0], [-4.247, 4.248, 0.0], [-0.657, -2.132, 45.148]], "species": ["Ru", "Ru", "Ru", "Ru", "Ga", "Ga", "Ga", "Ga", "Ru", "Ru", "Ru", "Ru", "P", "P", "P", "Ga", "In", "In", "As", "As", "In", "In", "P", "P", "In", "In", "As", "As", "In", "In", "P", "P", "In", "In", "As", "As", "In", "In", "P", "P", "In", "In", "As", "As", "In", "In", "P", "P", "In", "In", "As", "As", "Ga", "Ga", "Ga", "Ga", "Ga", "Ru", "Ru", "Ru", "Ru", "Ga", "Ga", "Ga", "Ga", "Ru", "Ru", "Ru", "Ru", "Ga", "Ga", "Ga", "Ga", "Ru", "Ru", "Ru", "Ru", "Ga", "Ga", "Ga", "Ga"], "cartesian_positions_angstrom": [[0.62, 2.126, -18.707], [-1.505, 4.247, -18.678], [2.742, 4.252, -18.676], [0.624, 6.374, -18.663], [-3.63, 4.258, -17.307], [0.618, 4.244, -17.306], [-1.492, 6.376, -17.259], [-1.499, 2.127, -17.24], [0.706, 2.132, -15.604], [-1.491, 4.295, -15.54], [2.758, 4.217, -15.538], [0.595, 6.381, -15.504], [-3.627, 4.255, -14.439], [0.619, 4.26, -14.442], [-1.503, 6.384, -14.322], [-1.41, 2.133, -14.136], [-0.033, 0.574, -11.99], [-0.038, 3.711, -11.996], [-2.145, 4.296, -10.519], [2.104, 4.207, -10.523], [2.15, 2.13, -8.921], [2.088, 6.374, -8.982], [0.0, 6.372, -7.501], [0.0, 2.124, -7.501], [0.0, 0.0, -6.048], [0.0, 4.248, -6.048], [2.124, 4.248, -4.501], [-2.124, 4.248, -4.501], [2.124, 2.124, -2.952], [2.124, 6.372, -2.952], [0.0, 6.372, -1.5], [0.0, 2.124, -1.5], [0.0, 0.0, -0.047], [0.0, 4.248, -0.047], [2.124, 4.248, 1.5], [-2.124, 4.248, 1.5], [2.124, 2.124, 3.048], [2.124, 6.372, 3.048], [0.0, 6.372, 4.501], [0.0, 2.124, 4.501], [0.0, 0.0, 5.954], [0.0, 4.248, 5.954], [2.124, 4.248, 7.501], [-2.124, 4.248, 7.501], [2.113, 2.124, 9.045], [2.116, 6.372, 9.033], [0.001, 6.366, 10.493], [-0.019, 2.118, 10.498], [-0.008, 8.488, 11.952], [-0.008, 4.245, 11.953], [2.113, 4.142, 13.509], [-2.135, 4.323, 13.511], [-2.082, 2.109, 14.494], [-2.163, 4.416, 16.033], [2.086, 4.055, 16.032], [0.081, 2.112, 16.126], [-0.14, 6.359, 16.162], [2.094, 6.36, 17.134], [-0.033, 4.232, 17.479], [4.212, 4.238, 17.48], [2.087, 2.112, 17.609], [2.089, 4.275, 18.989], [-2.158, 4.197, 18.988], [-0.07, 2.112, 18.999], [-0.001, 6.36, 19.004], [2.089, 6.361, 20.429], [4.214, 4.237, 20.474], [-0.036, 4.237, 20.477], [2.088, 2.113, 20.509], [-2.159, 4.237, 21.971], [-0.037, 2.115, 21.972], [-0.035, 6.361, 21.972], [2.087, 4.239, 21.969], [2.088, 6.362, 23.453], [4.211, 4.239, 23.459], [-0.035, 4.24, 23.469], [2.087, 2.116, 23.477], [-2.156, 4.238, 24.946], [-0.04, 2.12, 24.941], [-0.035, 6.361, 24.941], [2.086, 4.243, 24.951]]}, "structure_relaxed_in_r2scan": {"lattice_angstrom": [[4.247, 4.248, 0.0], [-4.247, 4.248, 0.0], [-0.648, -2.134, 45.185]], "species": ["Ru", "Ru", "Ru", "Ru", "Ga", "Ga", "Ga", "Ga", "Ru", "Ru", "Ru", "Ru", "P", "P", "P", "Ga", "In", "In", "As", "As", "In", "In", "P", "P", "In", "In", "As", "As", "In", "In", "P", "P", "In", "In", "As", "As", "In", "In", "P", "P", "In", "In", "As", "As", "In", "In", "P", "P", "In", "In", "As", "As", "Ga", "Ga", "Ga", "Ga", "Ga", "Ru", "Ru", "Ru", "Ru", "Ga", "Ga", "Ga", "Ga", "Ru", "Ru", "Ru", "Ru", "Ga", "Ga", "Ga", "Ga", "Ru", "Ru", "Ru", "Ru", "Ga", "Ga", "Ga", "Ga"], "cartesian_positions_angstrom": [[0.602, 2.126, -18.732], [-1.516, 4.238, -18.674], [2.732, 4.265, -18.661], [0.628, 6.374, -18.637], [-3.636, 4.263, -17.274], [0.608, 4.237, -17.275], [-1.496, 6.375, -17.234], [-1.497, 2.129, -17.181], [0.714, 2.129, -15.595], [-1.497, 4.272, -15.502], [2.751, 4.235, -15.493], [0.589, 6.376, -15.472], [-3.618, 4.272, -14.461], [0.629, 4.232, -14.461], [-1.5, 6.375, -14.321], [-1.45, 2.132, -14.125], [-0.049, 0.558, -12.009], [-0.051, 3.701, -12.009], [-2.152, 4.281, -10.522], [2.097, 4.218, -10.524], [2.153, 2.126, -8.937], [2.09, 6.372, -8.979], [0.0, 6.372, -7.501], [0.0, 2.124, -7.501], [0.0, 0.0, -6.048], [0.0, 4.248, -6.048], [2.124, 4.248, -4.501], [-2.124, 4.248, -4.501], [2.124, 2.124, -2.952], [2.124, 6.372, -2.952], [0.0, 6.372, -1.5], [0.0, 2.124, -1.5], [0.0, 0.0, -0.047], [0.0, 4.248, -0.047], [2.124, 4.248, 1.5], [-2.124, 4.248, 1.5], [2.124, 2.124, 3.048], [2.124, 6.372, 3.048], [0.0, 6.372, 4.501], [0.0, 2.124, 4.501], [0.0, 0.0, 5.954], [0.0, 4.248, 5.954], [2.124, 4.248, 7.501], [-2.124, 4.248, 7.501], [2.118, 2.124, 9.038], [2.118, 6.372, 9.028], [0.002, 6.37, 10.475], [-0.014, 2.122, 10.475], [-0.008, 8.494, 11.918], [-0.008, 4.245, 11.919], [2.114, 4.154, 13.467], [-2.134, 4.324, 13.466], [-2.14, 2.115, 14.432], [-2.155, 4.462, 16.012], [2.094, 4.024, 16.017], [0.143, 2.116, 16.165], [-0.204, 6.366, 16.169], [2.093, 6.368, 16.927], [-0.029, 4.241, 17.494], [4.219, 4.241, 17.494], [2.092, 2.116, 17.68], [2.096, 4.292, 19.0], [-2.151, 4.191, 18.997], [-0.08, 2.117, 19.025], [0.006, 6.364, 19.03], [2.086, 6.367, 20.478], [4.222, 4.241, 20.503], [-0.027, 4.239, 20.506], [2.083, 2.118, 20.571], [-2.15, 4.239, 22.032], [-0.042, 2.115, 22.033], [-0.037, 6.363, 22.032], [2.098, 4.244, 22.031], [2.084, 6.365, 23.52], [4.225, 4.238, 23.532], [-0.029, 4.239, 23.537], [2.083, 2.118, 23.532], [-2.139, 4.242, 25.012], [-0.04, 2.128, 24.993], [-0.04, 6.35, 24.993], [2.082, 4.242, 24.998]]}}, {"contact_face": "(100)", "contact_strains_percent": [0.2, 0.2], "area_angstrom2": 90.2, "formula": "As26Ga50In46P26Ru50", "electron_barrier_eV": 0.08, "hole_barrier_eV": 0.67, "interface_energy_J_per_m2": 0.64, "k_mesh": [4, 4, 1], "largest_force_eV_per_angstrom": 0.092, "relaxation_settled": true, "thickest_mixed_layer_angstrom": 0.0, "contact_atoms": 100, "contact_atoms_over_3.6_angstrom_from_the_semiconductors": 70, "structure_from_the_learned_potential": {"lattice_angstrom": [[-8.495, 4.248, 0.0], [-4.247, -8.496, 0.0], [-1.38, -2.862, 44.015]], "species": ["Ru", "Ru", "Ru", "Ru", "Ru", "Ru", "Ru", "Ru", "Ru", "Ru", "Ga", "Ga", "Ga", "Ga", "Ga", "Ga", "Ga", "Ga", "Ga", "Ga", "Ru", "Ru", "Ru", "Ru", "Ru", "Ru", "Ru", "Ru", "Ru", "Ru", "P", "P", "P", "P", "P", "P", "In", "In", "In", "In", "In", "In", "As", "As", "As", "As", "As", "In", "In", "In", "In", "In", "P", "P", "P", "P", "P", "In", "In", "In", "In", "In", "As", "As", "As", "As", "As", "In", "In", "In", "In", "In", "P", "P", "P", "P", "P", "In", "In", "In", "In", "In", "As", "As", "As", "As", "As", "In", "In", "In", "In", "In", "P", "P", "P", "P", "P", "In", "In", "In", "In", "In", "As", "As", "As", "As", "As", "In", "In", "In", "In", "In", "P", "P", "P", "P", "P", "In", "In", "In", "In", "In", "As", "As", "As", "As", "As", "As", "Ga", "Ga", "Ga", "Ga", "Ga", "Ga", "Ga", "Ga", "Ga", "Ga", "Ru", "Ru", "Ru", "Ru", "Ru", "Ru", "Ru", "Ru", "Ru", "Ru", "Ga", "Ga", "Ga", "Ga", "Ga", "Ga", "Ga", "Ga", "Ga", "Ga", "Ru", "Ru", "Ru", "Ru", "Ru", "Ru", "Ru", "Ru", "Ru", "Ru", "Ga", "Ga", "Ga", "Ga", "Ga", "Ga", "Ga", "Ga", "Ga", "Ga", "Ru", "Ru", "Ru", "Ru", "Ru", "Ru", "Ru", "Ru", "Ru", "Ru", "Ga", "Ga", "Ga", "Ga", "Ga", "Ga", "Ga", "Ga", "Ga", "Ga"], "cartesian_positions_angstrom": [[-5.131, -1.912, -17.855], [-8.08, -1.486, -17.858], [-7.659, 1.449, -17.859], [-4.694, 1.017, -17.851], [-1.735, 0.603, -17.849], [-5.566, -4.881, -17.848], [-11.06, -1.058, -17.846], [-8.508, -4.462, -17.841], [-2.144, -2.36, -17.842], [-11.475, -4.047, -17.828], [-3.868, -3.604, -16.469], [-8.929, 3.153, -16.473], [-7.254, -6.181, -16.472], [-9.771, -2.748, -16.458], [-4.278, -6.589, -16.455], [-5.958, 2.724, -16.445], [-6.394, -0.238, -16.369], [-9.356, 0.198, -16.348], [-3.43, -0.692, -16.343], [-6.815, -3.156, -16.341], [-4.638, 1.11, -14.793], [-8.177, -1.522, -14.781], [-7.632, 1.571, -14.783], [-1.615, 0.647, -14.774], [-5.539, -4.974, -14.761], [-8.595, -4.502, -14.763], [-11.168, -1.136, -14.754], [-5.093, -1.975, -14.749], [-2.126, -2.367, -14.732], [-11.472, -4.019, -14.71], [-3.851, -3.591, -13.722], [-7.231, -6.172, -13.699], [-8.968, 3.125, -13.685], [-9.768, -2.736, -13.667], [-5.962, 2.697, -13.638], [-4.275, -6.591, -13.527], [-6.902, -3.249, -12.99], [-9.372, 0.194, -12.957], [-3.362, -0.588, -12.955], [-6.337, -0.196, -12.969], [-12.666, -4.197, -11.427], [-4.149, -4.537, -11.317], [-6.598, -4.17, -10.499], [-2.373, -0.063, -10.504], [-10.236, -4.274, -10.609], [-10.202, -0.087, -10.437], [-6.86, 0.05, -10.435], [-6.358, 2.173, -9.009], [-10.57, -2.3, -8.94], [-6.44, -6.385, -8.97], [-6.368, -2.027, -8.967], [-2.112, -2.168, -8.938], [-8.495, -6.372, -7.501], [-8.495, -2.124, -7.501], [-4.247, -6.372, -7.501], [-4.247, -2.124, -7.501], [-8.495, 2.124, -7.501], [-8.495, -4.248, -6.048], [-8.495, 0.0, -6.048], [-4.247, -4.248, -6.048], [-4.247, 0.0, -6.048], [0.0, 0.0, -6.048], [-10.618, -4.248, -4.501], [-10.618, 0.0, -4.501], [-6.371, -4.248, -4.501], [-6.371, 0.0, -4.501], [-2.124, 0.0, -4.501], [-6.371, 2.124, -2.952], [-10.618, -2.124, -2.952], [-6.371, -6.372, -2.952], [-6.371, -2.124, -2.952], [-2.124, -2.124, -2.952], [-8.495, -6.372, -1.5], [-8.495, -2.124, -1.5], [-4.247, -6.372, -1.5], [-4.247, -2.124, -1.5], [-8.495, 2.124, -1.5], [-8.495, -4.248, -0.047], [-8.495, 0.0, -0.047], [-4.247, -4.248, -0.047], [-4.247, 0.0, -0.047], [0.0, 0.0, -0.047], [-10.618, -4.248, 1.5], [-10.618, 0.0, 1.5], [-6.371, -4.248, 1.5], [-6.371, 0.0, 1.5], [-2.124, 0.0, 1.5], [-6.371, 2.124, 3.048], [-10.618, -2.124, 3.048], [-6.371, -6.372, 3.048], [-6.371, -2.124, 3.048], [-2.124, -2.124, 3.048], [-8.495, -6.372, 4.501], [-8.495, -2.124, 4.501], [-4.247, -6.372, 4.501], [-4.247, -2.124, 4.501], [-8.495, 2.124, 4.501], [-8.495, -4.248, 5.954], [-8.495, 0.0, 5.954], [-4.247, -4.248, 5.954], [-4.247, 0.0, 5.954], [0.0, 0.0, 5.954], [-10.618, -4.248, 7.501], [-10.618, 0.0, 7.501], [-6.371, -4.248, 7.501], [-6.371, 0.0, 7.501], [-2.124, 0.0, 7.501], [-6.277, 2.124, 9.014], [-10.693, -2.128, 9.066], [-6.375, -6.369, 9.074], [-6.433, -2.123, 9.03], [-2.094, -2.123, 9.028], [-8.39, 2.121, 10.391], [-4.27, -2.04, 10.399], [-8.564, -2.233, 10.49], [-4.228, 2.12, 10.591], [-4.307, -6.356, 10.631], [-8.431, -0.035, 11.779], [-4.286, -4.097, 11.919], [-8.477, 4.154, 11.988], [-4.15, -0.01, 12.076], [-8.462, -4.288, 12.162], [-2.03, -3.586, 13.248], [-2.046, -1.108, 13.376], [-6.402, -0.63, 13.424], [-6.342, -3.144, 13.598], [-10.689, -4.204, 13.67], [-6.836, -6.396, 13.846], [-10.326, 0.3, 15.68], [-10.733, -2.689, 15.69], [-6.888, 2.875, 15.707], [-7.281, -0.135, 15.731], [-5.234, -6.486, 15.733], [-1.424, -0.969, 15.768], [-8.236, -6.049, 15.794], [-4.874, -3.489, 15.814], [-7.706, -3.096, 15.852], [-4.398, -0.545, 15.946], [-3.543, -5.226, 17.062], [-8.594, 1.58, 17.068], [-9.035, -1.395, 17.072], [-12.456, -3.937, 17.141], [-3.115, -2.265, 17.177], [-5.65, 1.183, 17.189], [-9.444, -4.358, 17.195], [-2.668, 0.746, 17.222], [-6.497, -4.805, 17.281], [-6.077, -1.809, 17.316], [-10.304, 0.298, 18.65], [-10.747, -2.648, 18.658], [-6.94, 2.866, 18.68], [-1.386, -0.991, 18.675], [-7.379, -0.097, 18.699], [-5.188, -6.499, 18.702], [-4.774, -3.532, 18.722], [-7.794, -3.078, 18.734], [-8.213, -6.067, 18.734], [-4.361, -0.533, 18.745], [-9.485, -4.361, 20.184], [-6.495, -4.788, 20.199], [-3.512, -5.213, 20.152], [-9.057, -1.384, 20.158], [-5.661, 1.158, 20.188], [-2.661, 0.731, 20.176], [-12.438, -3.942, 20.169], [-6.075, -1.814, 20.22], [-3.088, -2.245, 20.178], [-8.627, 1.584, 20.161], [-10.748, -2.663, 21.668], [-7.781, -3.089, 21.677], [-4.79, -3.517, 21.678], [-10.317, 0.31, 21.67], [-6.93, 2.854, 21.675], [-8.199, -6.067, 21.675], [-5.215, -6.487, 21.673], [-7.357, -0.114, 21.679], [-4.366, -0.538, 21.68], [-1.396, -0.965, 21.675], [-9.474, -4.363, 23.163], [-6.499, -4.788, 23.167], [-3.522, -5.213, 23.161], [-9.049, -1.391, 23.161], [-5.65, 1.159, 23.172], [-2.675, 0.736, 23.165], [-12.444, -3.938, 23.165], [-6.072, -1.817, 23.174], [-3.099, -2.241, 23.167], [-8.624, 1.584, 23.171], [-10.747, -2.663, 24.656], [-7.772, -3.089, 24.646], [-4.795, -3.526, 24.658], [-10.313, 0.307, 24.652], [-6.925, 2.864, 24.65], [-8.202, -6.055, 24.658], [-5.228, -6.485, 24.646], [-7.342, -0.118, 24.657], [-4.377, -0.545, 24.65], [-1.406, -0.962, 24.661]]}, "structure_relaxed_in_r2scan": {"lattice_angstrom": [[-8.495, 4.248, 0.0], [-4.247, -8.496, 0.0], [-1.378, -2.854, 44.035]], "species": ["Ru", "Ru", "Ru", "Ru", "Ru", "Ru", "Ru", "Ru", "Ru", "Ru", "Ga", "Ga", "Ga", "Ga", "Ga", "Ga", "Ga", "Ga", "Ga", "Ga", "Ru", "Ru", "Ru", "Ru", "Ru", "Ru", "Ru", "Ru", "Ru", "Ru", "P", "P", "P", "P", "P", "P", "In", "In", "In", "In", "In", "In", "As", "As", "As", "As", "As", "In", "In", "In", "In", "In", "P", "P", "P", "P", "P", "In", "In", "In", "In", "In", "As", "As", "As", "As", "As", "In", "In", "In", "In", "In", "P", "P", "P", "P", "P", "In", "In", "In", "In", "In", "As", "As", "As", "As", "As", "In", "In", "In", "In", "In", "P", "P", "P", "P", "P", "In", "In", "In", "In", "In", "As", "As", "As", "As", "As", "In", "In", "In", "In", "In", "P", "P", "P", "P", "P", "In", "In", "In", "In", "In", "As", "As", "As", "As", "As", "As", "Ga", "Ga", "Ga", "Ga", "Ga", "Ga", "Ga", "Ga", "Ga", "Ga", "Ru", "Ru", "Ru", "Ru", "Ru", "Ru", "Ru", "Ru", "Ru", "Ru", "Ga", "Ga", "Ga", "Ga", "Ga", "Ga", "Ga", "Ga", "Ga", "Ga", "Ru", "Ru", "Ru", "Ru", "Ru", "Ru", "Ru", "Ru", "Ru", "Ru", "Ga", "Ga", "Ga", "Ga", "Ga", "Ga", "Ga", "Ga", "Ga", "Ga", "Ru", "Ru", "Ru", "Ru", "Ru", "Ru", "Ru", "Ru", "Ru", "Ru", "Ga", "Ga", "Ga", "Ga", "Ga", "Ga", "Ga", "Ga", "Ga", "Ga"], "cartesian_positions_angstrom": [[-5.135, -1.921, -17.856], [-8.084, -1.498, -17.862], [-7.669, 1.444, -17.863], [-4.692, 1.008, -17.852], [-1.734, 0.594, -17.863], [-5.561, -4.888, -17.852], [-11.068, -1.073, -17.86], [-8.506, -4.47, -17.852], [-2.148, -2.367, -17.848], [-11.479, -4.058, -17.849], [-3.864, -3.613, -16.456], [-8.934, 3.144, -16.468], [-7.252, -6.194, -16.468], [-9.775, -2.761, -16.456], [-4.278, -6.599, -16.465], [-5.958, 2.713, -16.458], [-6.392, -0.244, -16.36], [-9.37, 0.191, -16.356], [-3.435, -0.7, -16.347], [-6.816, -3.164, -16.345], [-4.656, 1.1, -14.77], [-8.17, -1.508, -14.787], [-7.64, 1.557, -14.784], [-1.62, 0.622, -14.795], [-5.538, -4.987, -14.76], [-8.572, -4.506, -14.77], [-11.161, -1.128, -14.756], [-5.098, -1.989, -14.74], [-2.136, -2.374, -14.711], [-11.469, -4.029, -14.744], [-3.858, -3.616, -13.7], [-7.222, -6.191, -13.72], [-8.962, 3.115, -13.683], [-9.772, -2.746, -13.678], [-5.97, 2.708, -13.688], [-4.279, -6.62, -13.582], [-6.907, -3.245, -13.018], [-9.373, 0.177, -12.983], [-3.366, -0.595, -12.973], [-6.343, -0.198, -12.976], [-12.683, -4.21, -11.437], [-4.112, -4.381, -11.236], [-6.6, -4.159, -10.524], [-2.391, -0.043, -10.514], [-10.239, -4.272, -10.652], [-10.123, -0.081, -10.435], [-6.949, 0.053, -10.438], [-6.357, 2.184, -9.017], [-10.574, -2.318, -8.946], [-6.429, -6.378, -8.967], [-6.371, -2.023, -8.968], [-2.106, -2.149, -8.939], [-8.495, -6.372, -7.501], [-8.495, -2.124, -7.501], [-4.247, -6.372, -7.501], [-4.247, -2.124, -7.501], [-8.495, 2.124, -7.501], [-8.495, -4.248, -6.048], [-8.495, 0.0, -6.048], [-4.247, -4.248, -6.048], [-4.247, 0.0, -6.048], [0.0, 0.0, -6.048], [-10.618, -4.248, -4.501], [-10.618, 0.0, -4.501], [-6.371, -4.248, -4.501], [-6.371, 0.0, -4.501], [-2.124, 0.0, -4.501], [-6.371, 2.124, -2.952], [-10.618, -2.124, -2.952], [-6.371, -6.372, -2.952], [-6.371, -2.124, -2.952], [-2.124, -2.124, -2.952], [-8.495, -6.372, -1.5], [-8.495, -2.124, -1.5], [-4.247, -6.372, -1.5], [-4.247, -2.124, -1.5], [-8.495, 2.124, -1.5], [-8.495, -4.248, -0.047], [-8.495, 0.0, -0.047], [-4.247, -4.248, -0.047], [-4.247, 0.0, -0.047], [0.0, 0.0, -0.047], [-10.618, -4.248, 1.5], [-10.618, 0.0, 1.5], [-6.371, -4.248, 1.5], [-6.371, 0.0, 1.5], [-2.124, 0.0, 1.5], [-6.371, 2.124, 3.048], [-10.618, -2.124, 3.048], [-6.371, -6.372, 3.048], [-6.371, -2.124, 3.048], [-2.124, -2.124, 3.048], [-8.495, -6.372, 4.501], [-8.495, -2.124, 4.501], [-4.247, -6.372, 4.501], [-4.247, -2.124, 4.501], [-8.495, 2.124, 4.501], [-8.495, -4.248, 5.954], [-8.495, 0.0, 5.954], [-4.247, -4.248, 5.954], [-4.247, 0.0, 5.954], [0.0, 0.0, 5.954], [-10.618, -4.248, 7.501], [-10.618, 0.0, 7.501], [-6.371, -4.248, 7.501], [-6.371, 0.0, 7.501], [-2.124, 0.0, 7.501], [-6.26, 2.122, 9.018], [-10.707, -2.127, 9.067], [-6.381, -6.368, 9.082], [-6.427, -2.124, 9.038], [-2.097, -2.123, 9.034], [-8.386, 2.119, 10.378], [-4.267, -2.02, 10.412], [-8.574, -2.223, 10.474], [-4.223, 2.126, 10.605], [-4.312, -6.349, 10.627], [-8.429, -0.033, 11.764], [-4.285, -4.083, 11.916], [-8.466, 4.151, 11.961], [-4.145, 0.004, 12.101], [-8.494, -4.259, 12.14], [-2.023, -3.593, 13.246], [-2.023, -1.106, 13.351], [-6.419, -0.613, 13.409], [-6.368, -3.137, 13.566], [-10.7, -4.21, 13.66], [-6.789, -6.346, 13.833], [-10.319, 0.31, 15.676], [-10.732, -2.696, 15.69], [-6.885, 2.869, 15.713], [-7.279, -0.134, 15.726], [-5.222, -6.485, 15.747], [-1.417, -0.973, 15.755], [-8.228, -6.079, 15.784], [-4.88, -3.48, 15.844], [-7.713, -3.094, 15.85], [-4.42, -0.554, 15.983], [-3.536, -5.213, 17.056], [-8.595, 1.578, 17.066], [-9.045, -1.391, 17.06], [-12.451, -3.941, 17.158], [-3.108, -2.257, 17.18], [-5.655, 1.175, 17.204], [-9.438, -4.369, 17.206], [-2.654, 0.745, 17.234], [-6.509, -4.813, 17.302], [-6.085, -1.819, 17.363], [-10.3, 0.3, 18.646], [-10.743, -2.649, 18.652], [-6.941, 2.859, 18.684], [-1.384, -0.994, 18.682], [-7.394, -0.095, 18.701], [-5.184, -6.492, 18.71], [-4.769, -3.536, 18.737], [-7.808, -3.079, 18.747], [-8.217, -6.079, 18.745], [-4.358, -0.533, 18.766], [-9.495, -4.365, 20.206], [-6.498, -4.79, 20.219], [-3.505, -5.218, 20.176], [-9.064, -1.384, 20.177], [-5.669, 1.156, 20.213], [-2.655, 0.731, 20.197], [-12.433, -3.943, 20.194], [-6.077, -1.82, 20.249], [-3.082, -2.248, 20.203], [-8.629, 1.584, 20.184], [-10.747, -2.664, 21.678], [-7.789, -3.088, 21.677], [-4.786, -3.522, 21.676], [-10.314, 0.308, 21.674], [-6.936, 2.853, 21.681], [-8.202, -6.071, 21.673], [-5.212, -6.487, 21.671], [-7.364, -0.116, 21.681], [-4.362, -0.536, 21.678], [-1.394, -0.964, 21.678], [-9.476, -4.371, 23.164], [-6.498, -4.788, 23.158], [-3.525, -5.213, 23.167], [-9.05, -1.391, 23.167], [-5.649, 1.154, 23.172], [-2.672, 0.738, 23.165], [-12.446, -3.938, 23.174], [-6.067, -1.817, 23.17], [-3.098, -2.239, 23.168], [-8.623, 1.583, 23.177], [-10.744, -2.666, 24.669], [-7.774, -3.091, 24.655], [-4.801, -3.527, 24.668], [-10.317, 0.303, 24.66], [-6.919, 2.862, 24.661], [-8.196, -6.053, 24.667], [-5.232, -6.48, 24.659], [-7.341, -0.127, 24.672], [-4.374, -0.542, 24.66], [-1.41, -0.963, 24.672]]}}], "notes_on_the_results": {"notes": ["in cells 1 and 2 the two interfaces together are rich in the semiconductor's anions, as the search could choose among a face's endings and add atoms; a real contact with fewer to draw on could have another barrier", "at electron barriers under 0.10 eV the Fermi level is inside r²SCAN's own conduction band, whose electrons may hold the barrier up", "the search could add or remove atoms at the chemical potentials given, as if from a reservoir, and the interface energy includes what that gained; had the two crystals been their only source, with pure elements left over or the alloy's proportions shifted, the same cells would give 0.87 J/m², or less if those elements reacted in turn", "along (001) this ordered alloy is a stack of pure planes, and the search tried only three of each face's four endings, so which parent compound's layer meets the contact, and a surplus of up to a plane, may come from that limit or from only a slight preference"]}, "run_times": ["structure search with the learned potential PET-MAD, 2 runs (81 to 198 atoms): 397 to 900 s each on 16 vCPUs (AMD EPYC).", "r²SCAN relaxation in our DFT code (81 atoms): 98 s on 16 vCPUs (AMD EPYC).", "r²SCAN single point in our DFT code (81 atoms): 378 s on 16 vCPUs (AMD EPYC).", "r²SCAN relaxation in our DFT code (198 atoms): 150 s on 60 vCPUs (AMD EPYC).", "r²SCAN single point in our DFT code (198 atoms): 287 s on 60 vCPUs (AMD EPYC)."]}